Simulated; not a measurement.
{"formula": "BaSe2S", "space_group": "P-42_1m", "property": "dielectric response", "method": {"name": "r²SCAN perturbation theory for the field, and r²SCAN+rVV10 finite displacements for the vibrations, at 0 K", "program": "dft", "known_error": "In our tests against measurements, in r²SCAN, electronic permittivities of main-group and closed-shell compounds were typically 4% too high (65 crystals), and static ones under 20 were 4% off (85, mostly measured at room temperature)."}, "notes": ["In our tests on crystals that have gaps under 1.5 eV and no Pb or Bi, the electronic permittivity was up to 40% off.", "The indices and the reflectance, at normal incidence, hold well below the gap and above the vibrations, and the polarisability is by Clausius and Mossotti's relation. A single permittivity is a mean over directions, and the single index and the reflectance follow from the mean electronic permittivity. The principal indices are listed lowest first, and the birefringence is their spread.", "Tensors have x along a and y in the plane of a and b, and a Born tensor is that of the atom at its site's listed position, with a row for each direction of the field.", "The listed frequencies are harmonic, at Γ and transverse, with each degenerate set given once. Stability away from Γ wasn't calculated.", "The static permittivity is for a cell that keeps its shape, so it leaves out any part from a piezoelectric strain.", "The remaining notes are on the crystal's structure and ground state.", "The gap in r²SCAN+rVV10 is typically 20 to 30% too narrow, by our tests."], "caution": "Some of these results are doubtful; see the notes after them.", "structure": {"cell": {"a": 7.139, "c": 4.301}, "sites": [["Ba", "2a", 0, 0, 0], ["Se", "4e", 0.1872, 0.6872, 0.4787], ["S", "2c", 0, 0.5, 0.1984]], "relaxed_in": "r²SCAN+rVV10", "starting_structure": "a calculated one from the Open Quantum Materials Database"}, "values": {"static_permittivity": 12.3, "electronic_permittivity": 6.42, "ionic_permittivity": 5.84, "refractive_index": 2.53, "principal_refractive_indices": [2.41, 2.593, 2.593], "birefringence": 0.183, "reflectance_below_the_gap": 0.188, "electronic_polarisability_Å3_per_formula_unit": 16.8, "static_permittivity_tensor": [[13.2, 0, 0], [0, 13.2, 0], [0, 0, 10.4]], "electronic_permittivity_tensor": [[6.73, 0, 0], [0, 6.73, 0], [0, 0, 5.81]], "born_charges_e": [{"site": "Ba", "mean": 2.98, "tensor": [[2.97, 0.51, 0], [-0.51, 2.97, 0], [0, 0, 3.01]]}, {"site": "Se", "mean": -1.42, "tensor": [[-1.32, 0.26, -0.18], [0.26, -1.32, -0.18], [0.03, 0.03, -1.61]]}, {"site": "S", "mean": -0.14, "tensor": [[-0.32, 1.03, 0], [1.03, -0.32, 0], [0, 0, 0.21]]}], "infrared_active_frequencies_cm-1": [66, 81, 101, 104, 124, 143, 150, 330, 364], "permittivity_that_each_adds": [1.83, 0.59, 0.12, 1.43, 1.73, 0.09, 0.0, 0.02, 0.04], "other_optical_frequencies_cm-1": [74, 75, 123, 131, 137, 335], "highest_polar_longitudinal_frequency_cm-1": 365}, "ground_state": {"method": "r²SCAN+rVV10", "program": "dft", "energy_above_hull_meV_per_atom": 52, "magnetic_order": "none"}, "notes_on_the_results": {"notes": ["The least direct gap is only 1.38 eV in r²SCAN+rVV10, whose gaps are usually too narrow, so the electronic permittivity and the figures that grow with it may be too large. In our tests r²SCAN's ε∞ was 7% above measurement in GaAs, but 29% in Cu₂O, whose band edge has d states.", "Of the 5.84 that the ions add to the mean permittivity, 1.83 comes from the vibration at 66 cm⁻¹ (kinetic energy 48% Se, 40% Ba and 11% S), 1.73 from that at 124 cm⁻¹ (54% Se, 24% S and 22% Ba) and 1.43 from that at 104 cm⁻¹ (57% Ba, 31% Se and 11% S). The polar vibrations' mean frequency, weighted by what each adds and taken over inverse squares, is 87 cm⁻¹.", "The lowest optical vibration's kinetic energy is 48% Se, 40% Ba and 11% S, and the highest one's 76% S and 24% Se."]}, "run_times": {"this_property": ["r²SCAN+rVV10 finite-difference Γ-point phonons with their ground state (8 atoms, 90 k-points): 35 s on 16 vCPUs (AMD EPYC).", "r²SCAN DFPT permittivity and Born charges with their ground state (8 atoms, 90 k-points, further k-points of its own for the field's response): 25 s on 16 vCPUs (AMD EPYC).", "Together these used 16 vCPU-minutes."]}}